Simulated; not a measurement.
{"formula": "Cs2MoO2S2", "space_group": "C2/c", "property": "relaxed structure and formation energy", "method": {"name": "r²SCAN+rVV10", "program": "dft"}, "notes": ["A learned potential took the relaxation's first steps, and DFT finished it. No distortion of lower symmetry was looked for, except any that an order of spins or orbitals brings, so the crystal may be unstable against one.", "The hull is built from a list of measured and predicted phases of these elements, in the same method. Most of those were relaxed by a learned potential and then loosely by DFT, which in a few left the potential's cell as it was.", "In our tests the cohesive energies of 22 transition metals missed by 0.4 eV per atom on average, and a compound carries its elements' errors in proportion.", "The formation energy is relative to bcc Cs, bcc Mo, O₂ molecules and orthorhombic S₈.", "The gap in r²SCAN+rVV10 is typically 20 to 30% too narrow, by our tests."], "values": {"formation_energy_eV_per_atom": -1.764, "energy_above_hull_meV_per_atom": 0, "cohesive_energy_eV_per_atom": 4.54, "band_gap_eV": 2.45, "gap_is_direct": false, "least_direct_gap_eV": 2.64, "density_g_per_cm3": 3.95, "volume_Å3_per_atom": 27.52, "magnetic_order": "none", "dimensions_of_bonding": 3, "is_polar": false, "nearest_neighbours_Å": {"Mo–O": 1.75, "Mo–S": 2.22, "Cs–O": 3.0}, "neighbours": {"Cs": "3 O (1 at 3.00, 1 at 3.02 and 1 at 3.08 Å) and 5 S at 3.58 to 3.85 Å [1 more S at 4.22 Å]", "Mo": "2 O at 1.75 Å (111° apart) and 2 S at 2.22 Å [MoO₂S₂ tetrahedron]", "O": "1 Mo at 1.75 Å and 3 Cs (1 at 3.00, 1 at 3.02 and 1 at 3.08 Å)", "S": "1 Mo at 2.22 Å and 5 Cs at 3.58 to 3.85 Å"}, "shortest_distances_of_other_pairs_Å": {"Cs–Mo": 3.98}, "lowest_mixture_of_other_formulas": [{"formula": "Cs2MoO4", "space_group": "Pnma", "share_of_atoms": 0.5, "formation_energy_eV_per_atom": -2.323, "structure_is_from": "the Materials Project"}, {"formula": "Cs2MoS4", "space_group": "Pnma", "share_of_atoms": 0.5, "formation_energy_eV_per_atom": -1.189, "structure_is_from": "the Materials Project"}], "energy_above_that_mixture_meV_per_atom": -8}, "structure": {"cell": {"a": 11.605, "b": 7.685, "c": 9.777, "beta": 117.91}, "sites": [["Cs", "8f", 0.1976, 0.0598, 0.3364], ["Mo", "4e", 0, 0.5808, 0.25], ["O", "8f", 0.1403, 0.4529, 0.3177], ["S", "8f", 0.0132, 0.2506, 0.9416]], "relaxed_in": "r²SCAN+rVV10", "before_relaxation": {"source": "a calculated one from the Materials Project", "space_group": "C2/c", "cell": {"a": 12.103, "b": 7.888, "c": 10.396, "beta": 119.92}, "sites": [["Cs", "8f", 0.2054, 0.0561, 0.3356], ["Mo", "4e", 0, 0.5817, 0.25], ["O", "8f", 0.1394, 0.4538, 0.3202], ["S", "8f", 0.0131, 0.2521, 0.9321]]}}, "notes_on_the_results": {"notes": ["Another structure of this formula, one from the Materials Project in space group Pbcn, lies 2 meV per atom above the crystal, which counts as a tie, and has nearly the same volume.", "No moments survive from a start with parallel spins.", "The band gap is indirect, from Γ to the zone-boundary point k = (0.5, 0.5, 0). The least direct gap lies at a point near k = (0, 0.75, 0). Here k is in the reciprocal axes of the conventional cell."], "on_the_method": {"known_error": "On compounds with a large volume per atom in our tests, it missed measured formation enthalpies by 0.06 eV per atom and volumes by 1.7% on average. Its competing phases and elements may have used any of our builds. Put on one zero, their energies agreed within 0.13 meV per atom in nine of ten, but about one magnetic run in fifty ended in another state."}}, "run_times": {"relaxation_and_ground_state": ["r²SCAN+rVV10 single point, 2 runs (14 atoms): 7 s (30 k-points, spin-polarised) and 9 s (120 k-points) on 16 vCPUs (AMD EPYC).", "r²SCAN+rVV10 relaxation (14 atoms, 30 k-points, 7 steps): 8 s on 16 vCPUs (AMD EPYC).", "r²SCAN+rVV10 single point with band energies, 3 runs (14 atoms, 30 k-points): from 6 s (bands at 30 k-points) to 14 s (bands at 73 k-points) on 16 vCPUs (AMD EPYC), summing to 30 s.", "Together these used 14 vCPU-minutes."]}}